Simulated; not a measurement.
{"formula": "CaCr2O(PO4)2", "space_group": "Pnma", "property": "Bader charges", "method": {"name": "r²SCAN+U (U = 1 eV on Cr), with Bader's analysis of the density", "program": "our DFT code", "known_error": "In our tests on over 100 crystals, our DFT code's and VASP's mean charges of an element differed by 0.01 e in the median, and by about 0.3 e at most, in perchlorates, where our DFT code's match a calculation with all the electrons."}, "notes": ["Sites are numbered by element in the order of the structure's list, and are given only where an element's atoms differ by 0.05 e or more.", "A Bader charge is not an oxidation state: in a salt it's usually smaller, and in an alloy it also counts how the atoms share the space.", "Our own script averages the atoms' charges, and gives any maximum of the density on a bond between two like atoms of a non-metal or metalloid to those atoms.", "The remaining notes are on the crystal's structure and ground state.", "In our tests on oxides, the gap in r²SCAN with a U missed measured ones by 0.5 eV on average, and was about as often too wide as too narrow.", "r²SCAN+U can choose the wrong magnetic order, or give one to a crystal that really has none."], "caution": "The crystal's structure or ground state is in some doubt; see the notes after the results.", "structure": {"cell": {"a": 14.172, "b": 6.358, "c": 7.235}, "sites": [["Ca", "4c", 0.218, 0.25, 0.1098], ["Cr", "4a", 0, 0, 0], ["Cr", "4c", 0.1231, 0.25, 0.648], ["P", "4c", 0.3109, 0.25, 0.6103], ["P", "4c", 0.4324, 0.25, 0.135], ["O", "4c", 0.0058, 0.25, 0.5127], ["O", "4c", 0.0578, 0.25, 0.8763], ["O", "4c", 0.2375, 0.25, 0.4522], ["O", "4c", 0.2477, 0.25, 0.7845], ["O", "4c", 0.4813, 0.25, 0.3291], ["O", "8d", 0.1271, 0.5522, 0.1089], ["O", "8d", 0.1346, 0.5603, 0.6286]], "relaxed_in": "r²SCAN+U (U = 1 eV on Cr)", "starting_structure": "a calculated one from the Materials Project"}, "values": {"mean_charges_e": {"Ca": 1.68, "Cr": 1.94, "P": 3.89, "O": -1.48}, "charges_of_unlike_sites_e": {"O1": -1.52, "O2": -1.21, "O3": -1.53, "O4": -1.51, "O5": -1.48, "O6": -1.52, "O7": -1.52}, "mean_basin_volumes_Å3": {"Ca": 12.1, "Cr": 8.0, "P": 2.7, "O": 14.4}}, "ground_state": {"method": "r²SCAN+U", "program": "our DFT code", "energy_above_hull_meV_per_atom": 0, "magnetic_order": "ferromagnetic", "kind_of_order_is_decided_in_this_method": false}, "notes_on_the_results": {"notes": ["The remaining notes are on the crystal's structure and ground state.", "The magnetic order is undecided, since the lowest states are too close to rank with confidence."]}, "run_times": {"this_property": ["Our DFT code, r²SCAN+U single point with Bader charges (56 atoms, 64 k-points, spin-polarised): 99 s on 16 vCPUs (AMD EPYC)."]}}